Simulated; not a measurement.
{"formula": "Nb2V3P2", "space_group": "C2/m", "property": "Bader charges", "method": {"name": "r²SCAN, with Bader's analysis of the density", "program": "our DFT code", "known_error": "In our tests on over 100 crystals, our DFT code's and VASP's mean charges of an element differed by 0.01 e in the median, and by about 0.3 e at most, in perchlorates, where our DFT code's match a calculation with all the electrons."}, "notes": ["Sites are numbered by element in the order of the structure's list, and are given only where an element's atoms differ by 0.05 e or more.", "A Bader charge is not an oxidation state: in a salt it's usually smaller, and in an alloy it also counts how the atoms share the space.", "Our own script averages the atoms' charges, and gives any maximum of the density on a bond between two like atoms of a non-metal or metalloid to those atoms.", "Electrons between the atoms, as in an electride, count as an atom's unless the density has a maximum there."], "structure": {"cell": {"a": 9.378, "b": 3.375, "c": 6.796, "beta": 113.43}, "sites": [["Nb", "4i", 0.3716, 0, 0.2164], ["V", "2a", 0, 0, 0], ["V", "4i", 0.1292, 0, 0.4355], ["P", "4i", 0.3349, 0, 0.7866]], "relaxed_in": "r²SCAN", "starting_structure": "a calculated one from the Alexandria database"}, "values": {"mean_charges_e": {"Nb": 0.77, "V": 0.64, "P": -1.74}, "charges_of_unlike_sites_e": {"V1": 0.7, "V2": 0.61}, "mean_basin_volumes_Å3": {"Nb": 15.6, "V": 11.2, "P": 17.1}}, "ground_state": {"method": "r²SCAN", "program": "our DFT code", "energy_above_hull_meV_per_atom": 76, "magnetic_order": "none"}, "run_times": {"this_property": ["Our DFT code, r²SCAN single point with Bader charges (7 atoms, 972 k-points): 14 s on 16 vCPUs (AMD EPYC)."]}}